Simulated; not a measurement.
{"formula": "Rb4La3SbS8", "space_group": "R-3m", "property": "orbital make-up of the electronic states", "method": {"name": "r²SCAN+rVV10, with Löwdin's projections of the states", "program": "our DFT code", "known_error": "In our tests on 61 crystals, our DFT code and VASP agreed within 0.05 eV on a centre and 1 point on a share nine times in ten, but another choice of orbitals often changes a share by 10 to 60% of itself, and typically moves a centre by 0.1 eV, or by 0.3 for an early metal's d and 0.7 for a metal's p."}, "notes": ["Our DFT code projects the states on free atoms' orbitals, made orthogonal by Löwdin's method, and our own script averages over energy, so counts and shares are approximate.", "A shell's centre is the mean energy of the middle 80% of its filled states, over all its element's atoms, and its marks are the means around their 10% and 90% points. Its count includes its share of the bonds, so a formally empty shell has one too.", "Energies are from the valence-band top, and states are counted down to −12 eV, or −17 for Rb 4p, La 5d, Sb 5s, Sb 5p and S 3p. A shell may have gaps between its marks, so its centre is a mean and needn't be a level. Weight in a distant band can pull a mark far out, and the centre too.", "The shares of the highest filled and the lowest empty state are means over any states that are degenerate with them. Those within 0.3 eV can differ, since a flatter band nearby can outweigh that state.", "The rest of the states lies in shells that aren't named, such as most elements' outer s, or in no orbital, as between the atoms. Most metals' empty p shells aren't projected on, so their neighbours' counts and shares take in part of that weight.", "The d shell of La is wide enough to take in part of the neighbours' states, so its weight in the filled states can be too high.", "The f shell of La is empty in the free atom, so its count is mixed in from other states, and its weight in the filled states depends much on the projection.", "r²SCAN puts the empty f levels of La too low, so their share of the lowest empty states can be too high.", "These states are calculated without spin–orbit coupling, which would split Rb 4p and Sb 5p.", "The remaining notes are on the crystal's structure and ground state.", "The gap in r²SCAN+rVV10 is typically 20 to 30% too narrow, by our tests."], "structure": {"cell": {"a": 8.481, "c": 22.777}, "sites": [["Rb", "3a", 0, 0, 0], ["Rb", "9e", 0.5, 0, 0], ["La", "9d", 0.5, 0, 0.5], ["Sb", "3b", 0, 0, 0.5], ["S", "6c", 0, 0, 0.2342], ["S", "18h", 0.162, 0.838, 0.5662]], "relaxed_in": "r²SCAN+rVV10", "starting_structure": "a calculated one from the Alexandria database"}, "values": {"filled_shells": {"Rb 4p": {"electrons_per_atom": 6.0, "centre_eV": -10.44, "lower_mark_eV": -11.1, "upper_mark_eV": -10.1}, "La 5d": {"electrons_per_atom": 1.7, "centre_eV": null, "lower_mark_eV": null, "upper_mark_eV": -1.1}, "La 4f": {"electrons_per_atom": 0.2, "centre_eV": -1.15, "lower_mark_eV": -4.4, "upper_mark_eV": -0.7}, "Sb 5s": {"electrons_per_atom": 1.9, "centre_eV": -7.53, "lower_mark_eV": -12.1, "upper_mark_eV": -0.3}, "Sb 5p": {"electrons_per_atom": 2.2, "centre_eV": null, "lower_mark_eV": null, "upper_mark_eV": -2.8}, "S 3p": {"electrons_per_atom": 4.9, "centre_eV": -1.6, "lower_mark_eV": -3.1, "upper_mark_eV": -0.8}}, "shares_within_0.3_eV_of_the_valence_band_top_percent": {"S 3p": 67, "Sb 5s": 18, "La 5d": 10, "La 4f": 2, "the rest": 3}, "shares_within_0.3_eV_of_the_conduction_band_bottom_percent": {"La 5d": 48, "Sb 5p": 16, "S 3p": 8, "La 4f": 6, "the rest": 22}, "shares_of_the_highest_filled_state_percent": {"S 3p": 68, "Sb 5s": 19, "La 5d": 8, "La 4f": 2, "the rest": 3}, "shares_of_the_lowest_empty_state_percent": {"La 5d": 72, "S 3p": 5, "the rest": 23}}, "ground_state": {"method": "r²SCAN+rVV10", "program": "our DFT code", "energy_above_hull_meV_per_atom": 25, "magnetic_order": "none"}, "notes_on_the_results": {"notes": ["Part of La 5d lies far down, among the s bands, which pull its lower mark down to −11.5 eV, and can pull its centre too, which comes out at −3.10 eV, so neither is given as a value.", "Part of Sb 5p lies far down, among the s bands, which pull its lower mark down to −10.8 eV, and can pull its centre too, which comes out at −3.91 eV, so neither is given as a value.", "The highest energy at which Rb 4p holds most of the states is −9.87 eV, and the next band begins 1.75 eV above that."]}, "run_times": {"this_property": ["Our DFT code, r²SCAN+rVV10 single point with density of states (16 atoms, 4×4×4 k-mesh, 8×8×8 k-mesh for the density of states): 21 s on 16 vCPUs (AMD EPYC)."]}}